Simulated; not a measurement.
{"fragment": "W(CH3C(CH2)(CH3)N)((CH3)3CN)(N(CH3)2)2", "formula": "WC12H29N4", "face": "W(110)", "about": "Part of a network of reactions for the thermal atomic layer deposition of W on itself. The slab was cut from the crystal at rev-vdW-DF2's lattice (a = 3.172 Å), and is 6.7 Å thick, with its lowest 50% of atoms held. In rev-vdW-DF2's tests of this slab with Cl, CO and an adatom, a finer k-mesh than the energies' moved an energy of adsorption by up to 0.04 eV (2.1%), a wider cell (where the site was the same) by 0.010 eV (0.5%), and more held layers by 0.02 eV (0.8%), where the percentages are of those energies' mean size.", "method": "Plane-wave PAW DFT. rev-vdW-DF2 made the structures and vibrations, from starts that learned potentials proposed, and r²SCAN+rVV10, optB88-vdW and RPBE are single points on those structures. optB88-vdW is close kin to rev-vdW-DF2, so their agreement shows little, and RPBE has no dispersion, so it binds large fragments too weakly. A star marks what is adsorbed. Each fragment is alone in its cell on a clean face, where a film that grows is crowded and rough. Energies are electronic, with no zero-point energy unless they say so. The slab is W100, with its lowest 50 atoms held, in a cell of 1.78 nm² by 27.5 Å, with a dipole correction. Its k-mesh is 2×2 shifted for structures and 3×3 shifted for energies, which are extrapolated from a Gaussian smearing of 0.2 eV. Each energy had a search for lower electronic states. rev-vdW-DF2's also tested for a magnet, and the other methods have spin only where it found one. Free molecules and solids were relaxed in rev-vdW-DF2 too, in cells and meshes of their own, and each method has one cutoff for them and the slab. Atoms count as bonded within 1.22 times the sum of their covalent radii plus 0.1 Å, and hollows of different stacking aren't told apart. Wavenumbers are with the slab held still, so by the reduced mass the stretch of a bond to one of its atoms is too low, by up to about half where that atom is much the lighter.", "search": "The learned potential PET-MAD relaxed 112 starts, which were made by docking it at random sites. It then tried 96 changes to the lowest. Another learned potential relaxed 144 more starts. DFT relaxed 4 of the proposed structures.", "known_errors": ["Against 9 binding energies of H, O and small molecules on Ru, Rh and Ir, derived from measurements, the mean absolute error was 0.33 eV (29% of the mean size) in rev-vdW-DF2, 0.49 (43%) in r²SCAN+rVV10, 0.33 (29%) in optB88-vdW and 0.29 (25%) in RPBE. In rev-vdW-DF2, all of them were too strong. RPBE's error is mostly that of NH₃ and two alkanes, which it binds too weakly or not at all. In rev-vdW-DF2, 7 differences between them of over 0.2 eV (0.61 on average) were 25% off, and 100% had the right sign. So rev-vdW-DF2 missed our pass mark (0.2 eV and 25%, with differences under 50% off and 85% right in sign). Trends between faces are barely tested. No measured case had a halogen, a precursor or a large ligand, or was on Mo or a compound.", "In all 26 whole reactions that were checked against tabulated enthalpies (of metal halides, carbonyls and RuO₄), all four methods put the way from the gaseous precursor to the film too far uphill, by a mean 1.6 to 1.9 eV a molecule (47% to 57% of the mean size). Their spread doesn't show this error, and how it's shared among the steps is unknown.", "A random 75 early fragments were searched again, about three times as hard and from another seed. In rev-vdW-DF2 that found a state over 0.1 eV lower (3% of a mean formation energy) in 6 of them, by at most 0.8 eV. The larger ones among them had had about 50 to 65 starts on PET-MAD, where later ones have 112."], "first_starts_that_became_something_else_on_PET-MAD": {"W(CH3C(CH2)(CH3)N)((CH3)3CN)(N(CH3)2)* + N(CH3)2*": 15, "W(CH3C(CH)(CH3)N)((CH3)3CN)(N(CH3)2)2* + H*": 6, "W((CH3)3CN)(N(CH3)2)2* + CH3C(CH2)(CH3)N*": 5, "W((CH3)3CN)2(CH3NCH2)(N(CH3)2)*": 3, "others": 11}, "formation_energy_eV": {"reaction": "W(solid) + 12 CH4(g) + 4 NH3(g) → W(CH3C(CH2)(CH3)N)((CH3)3CN)(N(CH3)2)2* + 15.5 H2(g)", "rev-vdW-DF2": 5.57, "r²SCAN+rVV10": 6.49, "optB88-vdW": 5.19, "RPBE": 12.07, "range": "6.88 eV, 94% of their mean size (1.30 eV without RPBE)", "signs": "agree"}, "in_rev-vdW-DF2": {"bonded": "W to 4 W; C to 2 W; H to 1 W; N to 1 W (×3)", "bonds_to_the_slab_Å": {"W1–W(s)": [2.68, 2.85, 2.85, 3.19], "C2–W(s)": [2.29, 2.51], "H3–W(s)": [2.1], "N14–W(s)": [1.99], "N28–W(s)": [1.98], "N33–W(s)": [2.17]}, "own_bonds_Å": {"C2–H3": 1.15, "C2–C5": 1.55, "C5–C6": 1.54, "C5–C10": 1.53, "W1–N14": 1.97, "C5–N14": 1.48, "C15–C19": 1.53, "C19–C20": 1.54, "C19–C24": 1.54, "W1–N28": 2.02, "C19–N28": 1.48, "W1–N33": 2.44, "C29–N33": 1.47, "N33–C34": 1.47, "W1–N42": 1.99, "C38–N42": 1.45, "N42–C43": 1.45}, "bader_charge_e": -1.64, "bader_charges_e": {"W1": 1.49, "C2": -0.39, "C5": 0.37, "C6": 0.02, "C10": 0.03, "N14": -1.18, "C15": 0.02, "C19": 0.36, "C20": 0.02, "C24": -0.0, "N28": -1.17, "C29": 0.31, "N33": -1.1, "C34": 0.3, "C38": 0.34, "N42": -1.1, "C43": 0.33}, "work_function_eV": {"clean": 5.04, "with_it": 3.76}, "d_band_centre_of_the_bonded_atoms_when_clean_eV": 0.01, "largest_move_of_a_slab_atom_Å": 0.3, "wavenumbers_cm-1": "60 67 75 91 98 102 120 130 137 145 155 163 171 176 191 203 210 221 225 230 242 244 251 258 278 280 287 299 302 312 334 345 346 359 375 396 402 412 421 448 476 495 508 514 527 546 565 578 634 773 781 869 872 889 896 897 901 938 948 959 967 968 993 1005 1025 1030 1052 1055 1059 1095 1101 1106 1131 1134 1137 1159 1168 1181 1184 1191 1228 1286 1313 1325 1343 1347 1349 1353 1362 1373 1379 1381 1390 1397 1402 1404 1405 1410 1418 1422 1425 1429 1431 1437 1439 1443 1448 1456 1462 2473 2691 2740 2767 2792 2824 2857 2871 2885 2890 2897 2905 2905 2936 2941 2951 2960 2965 2968 2980 2995 3000 3009 3029 3044 3055 3059 3063 3067", "poses_and_their_eV_above_it_on_the_structures_mesh": [["W to 4 W; C to 2 W; H to 1 W; N to 1 W (×3)", 0.0], ["W to 4 W; N to 3 W; N to 1 W (×3)", 0.2], ["W to 4 W; C to 2 W; H to 1 W; N to 2 W; N to 1 W (×2)", 0.4], ["W to 4 W; C to 3 W; H to 1 W (×2); N to 1 W (×4)", 0.88]], "structure_Å": "W1 0.00 0.00 2.27; C2 -3.35 -2.80 2.02; H3 -4.03 -1.88 2.08; H4 -3.97 -3.51 2.59; C5 -2.09 -2.42 2.84; C6 -2.49 -1.91 4.24; H7 -1.63 -1.44 4.75; H8 -2.81 -2.77 4.86; H9 -3.32 -1.20 4.21; C10 -1.20 -3.64 3.10; H11 -0.42 -3.41 3.84; H12 -1.80 -4.49 3.46; H13 -0.68 -4.00 2.18; N14 -1.35 -1.41 2.05; C15 3.83 -1.34 3.28; H16 4.44 -1.75 4.11; H17 4.35 -1.65 2.35; H18 3.84 -0.25 3.34; C19 2.40 -1.91 3.33; C20 1.82 -1.66 4.73; H21 2.34 -2.29 5.47; H22 1.95 -0.61 5.02; H23 0.75 -1.90 4.76; C24 2.48 -3.43 3.09; H25 1.49 -3.89 3.00; H26 3.03 -3.92 3.91; H27 3.08 -3.64 2.18; N28 1.58 -1.27 2.27; C29 -1.68 2.82 2.82; H30 -1.71 2.86 3.93; H31 -2.45 3.54 2.47; H32 -0.68 3.17 2.49; N33 -1.96 1.46 2.33; C34 -3.20 1.06 3.01; H35 -3.07 1.05 4.11; H36 -4.02 1.78 2.77; H37 -3.52 0.07 2.67; C38 0.04 1.33 4.98; H39 -0.05 2.40 5.25; H40 -0.97 0.89 4.94; H41 0.59 0.83 5.80; N42 0.73 1.16 3.71; C43 2.01 1.85 3.73; H44 1.86 2.94 3.82; H45 2.64 1.52 4.58; H46 2.57 1.67 2.79; W(s) -2.02 1.29 0.16; W(s) -1.20 -1.35 0.07; W(s) 0.68 1.28 0.02; W(s) 1.60 -1.28 0.29; W(s) -3.01 -3.93 0.05; W(s) -3.97 -1.39 0.04"}, "run_times": ["a search for a fragment's poses with the learned potential PET-MAD (146 atoms): 1,223 s on 16 vCPUs (AMD EPYC).", "relaxations with a learned potential, and not DFT (146 atoms): 29 s on one shared H100.", "rev-vdW-DF2 relaxation of a slab, 5 runs (100 to 146 atoms): 89 to 775 s each on 16 vCPUs (AMD EPYC, Intel Xeon).", "rev-vdW-DF2 single point on a slab, with a search for lower electronic states, 2 runs (100 atoms): 181 to 1,308 s each on 16 vCPUs (AMD EPYC, Intel Xeon).", "r²SCAN+rVV10 single point on a slab, with a search for lower electronic states, 2 runs (100 to 146 atoms): 357 to 1,417 s each on 16 vCPUs (AMD EPYC, Intel Xeon).", "optB88-vdW single point on a slab, with a search for lower electronic states, 2 runs (100 to 146 atoms): 369 to 498 s each on 16 vCPUs (Intel Xeon).", "RPBE single point on a slab, with a search for lower electronic states, 2 runs (100 to 146 atoms): 161 to 186 s each on 16 vCPUs (AMD EPYC, Intel Xeon).", "a run of the DFT code that needed more memory (146 atoms): 484 s on 16 vCPUs (Intel Xeon).", "rev-vdW-DF2 single point on a slab, with a search for lower electronic states (146 atoms): 319 s on 32 vCPUs (AMD EPYC).", "rev-vdW-DF2 force constants of an adsorbate by finite differences in the DFT code, 8 runs (146 atoms): 1,897 to 5,121 s each on 16 vCPUs (AMD EPYC, Intel Xeon)."]}